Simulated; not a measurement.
{"formula": "Ba2CuGa3", "space_group": "Pmm2", "property": "electric field gradients and quadrupole couplings", "method": {"name": "r²SCAN", "program": "dft", "known_error": "In our tests on 74 crystals, none a known magnet or with a U, 83 quadrupole couplings lay typically 10% from the measured ones, but small ones can be far off, and in four salts with nearly degenerate d orbitals Fe's Mössbauer splittings were mostly 1.6 to 3 times too large."}, "notes": ["The gradients are for atoms at rest. Vzz is the tensor's principal value of largest size. A coupling is the size of eQVzz/h, for the isotope's tabulated quadrupole moment Q (Stone, IAEA, INDC(NDS)-0833, 2021). A site's number counts its element's sites in the structure's order.", "The gradients are those of the magnetic state, whose order, uneven filling of the orbitals or slight distortion can give a site a gradient or an asymmetry that the structure's symmetry forbids. Where it makes a site's atoms differ, the largest is given. An NQR line leaves out the hyperfine field of that order, which would split it.", "The remaining notes are on the crystal's structure and ground state.", "r²SCAN can give a metal moments that are too large, or that the real one lacks, and can choose the wrong order."], "caution": "Some of these results are doubtful; see the notes after them.", "values": {"sites": {"Ba1": {"Vzz_1e21_V_per_m2": -9.56, "asymmetry": 0.37, "isotope": "137Ba", "quadrupole_coupling_size_MHz": 54.5, "highest_NQR_line_MHz": 27.9}, "Ba2": {"Vzz_1e21_V_per_m2": -10.7, "asymmetry": 0.43, "isotope": "137Ba", "quadrupole_coupling_size_MHz": 61.3, "highest_NQR_line_MHz": 31.6}, "Cu": {"Vzz_1e21_V_per_m2": 5.03, "asymmetry": 0.52, "Vzz_axis": "along b", "isotope": "63Cu", "quadrupole_coupling_size_MHz": 26.7, "highest_NQR_line_MHz": 14.0}, "Ga1": {"Vzz_1e21_V_per_m2": 5.15, "asymmetry": 0.36, "isotope": "69Ga", "quadrupole_coupling_size_MHz": 21.3, "highest_NQR_line_MHz": 10.9}, "Ga2": {"Vzz_1e21_V_per_m2": 2.58, "asymmetry": 0.53, "isotope": "69Ga", "quadrupole_coupling_size_MHz": 10.7, "highest_NQR_line_MHz": 5.57}, "Ga3": {"Vzz_1e21_V_per_m2": 4.88, "asymmetry": 0.86, "isotope": "69Ga", "quadrupole_coupling_size_MHz": 20.2, "highest_NQR_line_MHz": 11.3}}}, "structure": {"cell": {"a": 4.362, "b": 5.004, "c": 7.646}, "sites": [["Ba", "1a", 0, 0, 0], ["Ba", "1c", 0.5, 0, 0.4949], ["Cu", "1b", 0, 0.5, 0.3327], ["Ga", "1b", 0, 0.5, 0.6609], ["Ga", "1d", 0.5, 0.5, 0.1674], ["Ga", "1d", 0.5, 0.5, 0.8306]], "relaxed_in": "r²SCAN", "starting_structure": "a calculated one from the Alexandria database"}, "ground_state": {"method": "r²SCAN", "program": "dft", "energy_above_hull_meV_per_atom": 62, "magnetic_order": "ferromagnetic", "kind_of_order_is_decided_in_this_method": false}, "notes_on_the_results": {"notes": ["By Löwdin's projections, Cu's d orbitals hold 9.74 electrons, and dxy + dx²−y² − (dxz + dyz)/2 − dz² is −0.04, with z along the axis of Vzz. These counts move charge from anions to cations, so they compare only between sites with like neighbours, and to about 0.03 electron. A positive imbalance makes Vzz more positive, but uneven p orbitals, which aren't counted, often outweigh it.", "At Ba1, Ba2, Ga1, Ga2 and Ga3, a coarser mesh of k-points may change the gradient by up to a quarter, or by 0.04 × 10²¹ V/m² where it is small.", "Where the asymmetry is near 1, Vzz's sign and axis say little."]}, "run_times": {"this_property": ["r²SCAN single point with electric field gradients, 2 runs (6 atoms, spin-polarised): 75 s (1,080 k-points) and 2.0 min (2,352 k-points) on 16 vCPUs (AMD EPYC).", "r²SCAN single point (6 atoms, 540 k-points, spin-polarised): 2.3 min on 4 vCPUs (AMD EPYC).", "Together these used 61 vCPU-minutes."]}}